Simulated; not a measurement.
{"formula": "Ba2As6O11", "space_group": "P1", "property": "spin–orbit splittings at the band edges", "method": {"name": "r²SCAN with spin–orbit coupling", "program": "dft", "known_error": "In our tests on 11 semiconductors with no atom heavier than tellurium, r²SCAN's split-off energies were typically 5% under the measured ones (in Carrier and Wei, arXiv:cond-mat/0403409), while its gaps are usually too narrow, and its spin splittings have had only one test against measurement (Sakano et al., arXiv:1205.3005)."}, "notes": ["The bands, and so the gap, were made self-consistent with spin–orbit coupling, with no atom moved.", "Coordinates of k are in the reciprocal axes of the conventional cell.", "The remaining notes are on the crystal's structure and ground state.", "The gap in r²SCAN is typically 20 to 30% too narrow, by our tests."], "structure": {"cell": {"a": 5.278, "b": 7.129, "c": 9.105, "alpha": 71.04, "beta": 86.42, "gamma": 82.83}, "sites": [["Ba", "1a", 0, 0, 0], ["Ba", "1a", 0.4692, 0.6168, 0.8624], ["As", "1a", 0.0404, 0.897, 0.5439], ["As", "1a", 0.4887, 0.7026, 0.3467], ["As", "1a", 0.499, 0.1804, 0.2658], ["As", "1a", 0.507, 0.166, 0.7059], ["As", "1a", 0.969, 0.4379, 0.1805], ["As", "1a", 0.9818, 0.4286, 0.6164], ["O", "1a", 0.1142, 0.9579, 0.7], ["O", "1a", 0.2365, 0.71, 0.2395], ["O", "1a", 0.2379, 0.2655, 0.1332], ["O", "1a", 0.2361, 0.3325, 0.7545], ["O", "1a", 0.3532, 0.7672, 0.5164], ["O", "1a", 0.5249, 0.9853, 0.881], ["O", "1a", 0.597, 0.9484, 0.2354], ["O", "1a", 0.7231, 0.3052, 0.1222], ["O", "1a", 0.7378, 0.3207, 0.753], ["O", "1a", 0.9052, 0.6612, 0.6535], ["O", "1a", 0.964, 0.62, 0.0066]], "relaxed_in": "r²SCAN", "starting_structure": "a calculated one from the Alexandria database"}, "values": {"r²SCAN_gap_without_the_coupling_eV": 3.69, "r²SCAN_gap_with_the_coupling_eV": 3.69, "valence_top_at": "zone-boundary point k = (0.5, 0, 0)", "conduction_bottom_at": "near k = (0.08, 0.06, −0.21)", "valence_spin_splitting_meV": 0, "valence_spin_splitting_coefficient_α_eV_Å": "under 0.05", "conduction_spin_splitting_meV": 8}, "ground_state": {"method": "r²SCAN", "program": "dft", "energy_above_hull_meV_per_atom": 0, "magnetic_order": "none"}, "notes_on_the_results": {"notes": ["Without the coupling, neither edge is a threefold level that lies clear of the other bands, so no split-off energy is given.", "Spins at the valence edge: the band's two branches lie within 1 meV of each other. Near the zone-boundary point k = (0.5, 0, 0) they have no splitting that is linear in k, or one with a coefficient under 0.05 eV Å. The fit gives about 0.027, which is too small to be resolved here.", "Spins at the conduction edge: the band's two branches lie 7.8 meV apart. The edge is a valley away from the k-points at which time reversal makes them meet, so it has no linear coefficient."]}, "run_times": {"this_property": ["r²SCAN+SOC single point with band energies (19 atoms, 36 k-points, with a search for the band edges over many further k-points): 2.0 min on 16 vCPUs (AMD EPYC)."]}}